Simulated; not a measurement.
{"material": "amorphous C₇₆H₁₄B₁₀ at 1.926 g/cm³", "family": "covalent amorphous films", "design": {"base": "C", "second": "H", "second_percent": 14, "third": "B", "third_percent": 10, "fourth": null, "fourth_percent": 0, "packing": 63}, "nominal_atomic_percent": {"B": 10.0, "C": 76.0, "H": 14.0}, "method": "One cell of this glass, which learned potentials quenched from the melt and DFT then relaxed. One cell's values scatter about the glass's. Springs hindered gas molecules from forming while it was hot, and where there is Si they also hinder any O from bonding to C or H. The density is an input. So fast a quench leaves far more dangling bonds than a real film has, and the composition may really crystallise or unmix. VASP then calculated the cells in r²SCAN+rVV10 at one k-point, without spin. A cell counts as relaxed if no force is over 0.15 eV/Å. A learned potential proposes how the ions follow a strain or a field, and directions in which it slides are pinned. That can leave one cell's modulus a fifth too high. The moduli are Voigt's averages, an upper bound. Neighbours are counted within 0.4 Å of the sum of their covalent radii but not across four-membered rings, and their means are over the atoms other than hydrogen. The mean bond length averages each kind of bond's median, and leaves out bonds to hydrogen. The formation energy is from the elements' crystals and molecules, whose runs had their own cutoff and k-meshes, with no correction. The electrons' responses are plain r²SCAN's. The spectrum is of independent electrons on a finer mesh, with the empty bands raised by HSE06's shift. The index is at 633 nm, from ε∞ in a finite field, with that spectrum's dispersion. A defect's absorption can pull a cell's index below √ε∞.", "check_against_measurements": {"summary": "Against measurements on deposited films, at their measured densities, this method's mean error, and its root-mean-square error in a change, were: Young's modulus 15% high and 31% (9 cases, and 4 with no value); index 31% high and 76% (10 cases, and 7 with no value); dielectric constant κ 4% low and 23% (13 cases, and 1 with no value). Over amorphous materials of all sorts, they were 1% high and 2% for 50 bond lengths, and 1% high and 13% for 53 coordination numbers. The index did no better than predicting no change. No formation energy or thermal conductivity was compared.", "properties": {"Young's modulus": {"bar": "missed, with an error in a change of 31%, against a bar of 22% and 143% for predicting no change", "least_change_taken_as_resolved": "37%"}, "dielectric constant κ": {"bar": "missed, with an error in a change of 23%, against a bar of 15% and 40% for predicting no change", "least_change_taken_as_resolved": "27%"}, "mean bond length": {"bar": "missed, with an error in a change of 2.7% among films, against a bar of 2% and 22% for predicting no change", "least_change_taken_as_resolved": "4%"}, "mean coordination number": {"bar": "missed, with an error in a change of 13% (15% among films), against a bar of 10% and 69% for predicting no change", "least_change_taken_as_resolved": "17%"}}, "failed": {"refractive index": "an error in a change of 76%, against a bar of 3.5% and 18% for predicting no change"}}, "atoms_in_the_cell": {"B": 11, "C": 82, "H": 15}, "density_g_per_cm3": 1.926, "youngs_modulus_gpa": 187.021, "mean_coordination": 3.151, "mean_bond_length_angstrom": 1.462, "formation_energy_ev_per_atom": 0.361, "pressure_gpa": -1.342, "bulk_modulus_gpa": 127.196, "shear_modulus_gpa": 74.514, "hse06_gap_between_levels_at_gamma_ev": 0.432, "failures": ["It gave no response to a field. Its ε∞ was very uneven or far too large, as a level in the gap can make it, and is left out."], "structure_from_the_learned_potential": {"cubic_cell_side_angstrom": 9.881, "positions_angstrom": {"B": [[0.086, 2.421, 5.092], [5.248, 8.788, 1.721], [8.849, 4.685, 5.891], [3.109, 3.882, 5.584], [8.945, 1.668, 3.09], [5.56, 5.273, 4.545], [5.254, 4.111, 9.648], [8.56, 8.298, 9.588], [9.59, 9.023, 2.181], [5.389, 5.031, 7.31], [8.145, 9.274, 6.994]], "C": [[8.43, 9.604, 5.449], [3.368, 1.745, 3.932], [8.64, 2.825, 7.33], [6.694, 2.761, 2.692], [1.669, 1.944, 9.229], [8.718, 1.424, 9.392], [5.635, 9.209, 6.478], [6.308, 5.154, 3.203], [7.474, 1.656, 2.774], [0.192, 7.158, 5.343], [1.143, 1.187, 0.43], [1.424, 6.144, 9.504], [9.273, 2.166, 8.355], [3.816, 2.771, 4.705], [4.248, 6.252, 2.753], [2.492, 7.195, 9.373], [4.844, 9.222, 4.183], [6.638, 9.254, 7.486], [3.015, 2.371, 9.14], [8.572, 4.172, 3.532], [0.115, 8.151, 4.363], [5.888, 6.02, 8.357], [1.958, 1.011, 1.569], [1.385, 0.728, 2.863], [1.056, 5.897, 1.049], [3.295, 8.418, 5.93], [6.523, 7.815, 1.192], [0.16, 6.649, 8.943], [4.868, 3.744, 8.115], [4.338, 8.391, 0.548], [7.289, 4.356, 6.265], [7.047, 8.496, 9.857], [2.184, 7.847, 6.802], [3.46, 3.137, 8.023], [0.006, 7.448, 7.8], [7.398, 1.489, 9.833], [9.622, 7.783, 3.05], [3.319, 1.418, 1.477], [6.201, 2.975, 8.184], [9.073, 5.566, 3.755], [3.832, 2.075, 0.369], [3.227, 6.563, 1.828], [6.059, 4.952, 5.917], [6.204, 8.977, 8.854], [3.036, 5.248, 4.834], [7.272, 4.059, 3.05], [4.799, 8.785, 9.166], [5.292, 2.597, 2.153], [6.334, 2.293, 9.438], [9.687, 3.402, 6.389], [9.674, 0.659, 0.281], [9.332, 9.268, 0.731], [7.304, 9.475, 4.669], [5.941, 9.32, 5.091], [0.781, 2.399, 8.267], [9.813, 0.36, 3.125], [3.345, 7.403, 0.624], [4.319, 8.827, 6.804], [2.517, 3.489, 6.991], [4.905, 9.785, 2.807], [8.932, 8.427, 8.016], [9.827, 9.717, 4.619], [8.962, 6.637, 9.877], [2.728, 7.896, 8.19], [9.443, 5.926, 1.279], [6.028, 6.365, 0.976], [4.117, 5.669, 4.1], [9.277, 6.47, 2.7], [5.183, 2.693, 0.563], [0.879, 7.448, 6.612], [5.774, 5.61, 9.708], [5.6, 5.894, 2.282], [1.941, 6.004, 2.047], [4.267, 1.324, 2.658], [1.137, 3.215, 7.192], [9.413, 5.919, 5.08], [9.509, 3.009, 3.632], [3.939, 8.598, 8.117], [0.964, 0.983, 5.153], [2.022, 1.126, 4.016], [7.321, 3.311, 7.281], [3.572, 8.683, 4.592]], "H": [[1.787, 5.232, 8.995], [4.835, 3.068, 4.453], [1.384, 0.805, 6.142], [0.633, 3.28, 3.264], [2.069, 5.735, 4.788], [7.208, 0.876, 0.807], [9.006, 4.921, 1.265], [6.955, 0.746, 2.517], [4.687, 3.455, 2.453], [8.064, 6.184, 9.468], [7.456, 9.368, 3.609], [6.417, 6.912, 8.081], [7.307, 7.736, 1.949], [2.853, 8.49, 3.808], [1.654, 5.726, 3.044]]}}, "structure_relaxed_by_dft": {"cubic_cell_side_angstrom": 9.881, "positions_angstrom": {"B": [[0.088, 2.409, 5.101], [5.173, 8.813, 1.706], [8.895, 4.675, 5.907], [3.196, 3.809, 5.641], [8.93, 1.638, 3.096], [5.615, 5.382, 4.57], [5.222, 4.13, 9.673], [8.526, 8.355, 9.56], [9.604, 8.996, 2.184], [5.365, 5.012, 7.335], [8.133, 9.274, 6.96]], "C": [[8.42, 9.636, 5.433], [3.407, 1.717, 3.951], [8.666, 2.833, 7.345], [6.684, 2.749, 2.707], [1.685, 1.925, 9.244], [8.747, 1.386, 9.382], [5.618, 9.237, 6.46], [6.303, 5.16, 3.219], [7.462, 1.637, 2.754], [0.195, 7.145, 5.351], [1.159, 1.189, 0.455], [1.429, 6.146, 9.526], [9.297, 2.135, 8.347], [3.878, 2.708, 4.758], [4.263, 6.285, 2.747], [2.497, 7.192, 9.362], [4.825, 9.206, 4.182], [6.632, 9.298, 7.459], [3.029, 2.355, 9.155], [8.554, 4.164, 3.535], [0.089, 8.152, 4.381], [5.766, 6.059, 8.365], [1.974, 1.016, 1.586], [1.401, 0.726, 2.874], [1.052, 5.964, 1.093], [3.288, 8.397, 5.917], [6.509, 7.83, 1.144], [0.152, 6.639, 8.948], [4.891, 3.716, 8.115], [4.315, 8.443, 0.514], [7.333, 4.381, 6.271], [7.022, 8.518, 9.804], [2.185, 7.828, 6.79], [3.48, 3.104, 8.036], [0.01, 7.434, 7.802], [7.442, 1.473, 9.842], [9.572, 7.778, 3.074], [3.335, 1.419, 1.488], [6.23, 2.961, 8.199], [9.055, 5.554, 3.769], [3.849, 2.066, 0.381], [3.242, 6.65, 1.835], [6.097, 4.987, 5.947], [6.188, 9.027, 8.83], [3.122, 5.071, 4.75], [7.256, 4.051, 3.076], [4.782, 8.836, 9.141], [5.288, 2.597, 2.166], [6.356, 2.28, 9.439], [9.718, 3.387, 6.395], [9.704, 0.618, 0.276], [9.382, 9.236, 0.728], [7.288, 9.515, 4.648], [5.923, 9.342, 5.078], [0.804, 2.359, 8.261], [9.829, 0.35, 3.122], [3.344, 7.446, 0.607], [4.302, 8.842, 6.784], [2.547, 3.451, 7.001], [4.877, 9.768, 2.804], [8.931, 8.436, 8.001], [9.818, 9.709, 4.624], [8.959, 6.627, 0.005], [2.721, 7.891, 8.177], [9.436, 5.94, 1.302], [6.046, 6.411, 0.984], [4.146, 5.703, 4.114], [9.232, 6.463, 2.719], [5.198, 2.697, 0.569], [0.885, 7.427, 6.613], [5.698, 5.646, 9.72], [5.6, 5.936, 2.297], [1.92, 6.176, 2.087], [4.288, 1.344, 2.665], [1.159, 3.185, 7.191], [9.422, 5.903, 5.092], [9.47, 2.979, 3.662], [3.923, 8.606, 8.099], [0.976, 0.984, 5.162], [2.045, 1.105, 4.031], [7.352, 3.336, 7.299], [3.566, 8.652, 4.573]], "H": [[1.754, 5.196, 9.056], [4.88, 3.051, 4.485], [1.398, 0.798, 6.153], [0.596, 3.21, 3.25], [2.091, 5.133, 4.381], [7.259, 0.878, 0.833], [9.038, 4.913, 1.27], [6.95, 0.733, 2.453], [4.683, 3.459, 2.464], [8.023, 6.222, 9.504], [7.433, 9.386, 3.585], [6.23, 6.993, 8.084], [7.231, 7.852, 1.975], [2.847, 8.457, 3.789], [1.593, 6.09, 3.11]]}}, "run_times": ["melt and quenches on learned NEPs in LAMMPS, and an anneal on PET-MAD-S 1.6, 6 runs (108 to 109 atoms): 5,955 to 7,376 s each on 4 vCPUs (AMD EPYC).", "r²SCAN+rVV10 relaxation in VASP, 4 runs (108 to 109 atoms): 266 to 1,025 s each on 16 vCPUs (AMD EPYC, Intel Xeon).", "r²SCAN response to a field in VASP, with no result, 3 runs: 45 to 2,729 s each on 16 vCPUs (AMD EPYC, Intel Xeon).", "r²SCAN+rVV10 elastic constants in VASP, 4 runs (108 to 109 atoms): 661 to 1,238 s each on 16 vCPUs (AMD EPYC, Intel Xeon).", "HSE06 levels in VASP, 4 runs (108 to 109 atoms): 61 to 91 s each on 16 vCPUs (AMD EPYC).", "r²SCAN optical spectrum in VASP, 4 runs (108 to 109 atoms): 264 to 448 s each on 16 vCPUs (AMD EPYC).", "r²SCAN response to a field in VASP (108 atoms): 2,246 s on 16 vCPUs (AMD EPYC).", "a step, with no result, 2 runs: 318 to 6,767 s each on 16 vCPUs (AMD EPYC, Intel Xeon)."]}